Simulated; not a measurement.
{"formula": "KBaAu3H6", "space_group": "R3", "property": "effective masses", "method": {"name": "r²SCAN without spin–orbit coupling or phonons, as the bare bands' conductivity masses, averaged over each edge's carriers at 300 K", "program": "The DFT code and BoltzTraP2 26.3.1", "known_error": "We have no test on bands as narrow as its holes', whose masses depend strongly on the functional, and whose real carriers often hop as small polarons, while in our tests the electrons' masses of 12 semiconductors were 8% off HSE06's."}, "notes": ["A carrier's mass is the harmonic mean over directions.", "The distance to the next band is the least at one k-point, among the states within 0.1 eV of the edge.", "Spin–orbit coupling on its heavy atoms can change the masses markedly.", "Coordinates of k are in the reciprocal axes of the conventional cell.", "The remaining notes are on the crystal's structure and ground state.", "The gap in r²SCAN is typically 20 to 30% too narrow, by our tests.", "With spin–orbit coupling a gap in r²SCAN is usually too narrow, so it needn't be nearer the real one than the gap without."], "values": {"electron_mass_mₑ": 0.65, "electron_masses_by_direction_mₑ": {"in the ab plane": 0.55, "along c": 1.0}, "electron_density_of_states_mass_mₑ": 0.63, "effective_density_of_conduction_states_at_300_K_per_cm3": 1.2e+19, "conduction_bottom_at": "zone-boundary point k = (0, 0, 1.5)", "distance_to_the_next_conduction_band_eV": 0.55, "hole_mass_mₑ": 4.7, "hole_masses_by_direction_mₑ": {"in the ab plane": 3.9, "along c": 8.7}, "hole_density_of_states_mass_mₑ": 6.3, "effective_density_of_valence_states_at_300_K_per_cm3": 4e+20, "valence_top_at": "near k = (0, 0, 0.89)", "distance_to_the_next_valence_band_eV": 0.0}, "structure": {"cell": {"a": 7.718, "c": 14.364}, "sites": [["K", "3a", 0, 0, 0], ["Ba", "3a", 0, 0, 0.4482], ["Au", "9b", 0.0691, 0.521, 0.9032], ["H", "9b", 0.0145, 0.2881, 0.3316], ["H", "9b", 0.0281, 0.7616, 0.1411]], "relaxed_in": "r²SCAN", "starting_structure": "a calculated one from the Alexandria database"}, "ground_state": {"method": "r²SCAN", "program": "dft", "energy_above_hull_meV_per_atom": 74, "magnetic_order": "none"}, "run_times": {"this_property": ["r²SCAN single point with band energies, 3 runs (11 atoms, 50 k-points): from 8 s (bands at 1 k-point) to 24 s (bands at 61 k-points) on 4 vCPUs (Intel Xeon), summing to 51 s.", "r²SCAN single point with band energies, 3 runs (11 atoms, 50 k-points): from 18 s (bands at 181 k-points) to 26 s (bands at 320 k-points) on 16 vCPUs (Intel Xeon), summing to 67 s.", "BoltzTraP2, band interpolation and Boltzmann transport (11 atoms, 3 bands, 262 irreducible k-points): 4 s on 4 vCPUs (Intel Xeon).", "Together these used 22 vCPU-minutes."]}}